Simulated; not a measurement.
{"series": "Ions by the loss of X from Al(nPr)X2, in the gas", "what_changes": "the ligand X", "about": "These values are gathered from the members' own records, and the series may have further members that aren't given here. A pair of members is compared in the methods that have both. The methods disagree on it if two put it in opposite orders, each by more than any stated margin, and it's otherwise too close to tell if one is within that margin. Signs are counted likewise. A percentage is null where the mean size is within the margin. Agreement between methods doesn't show that they're right.", "quantities": [{"quantity": "the threshold at 0 K of dissociative attachment, with the electron on what is lost, in eV", "methods_and_checks": ["A threshold is the least energy that an electron has to bring for the parts at rest, with no barrier or resonance calculated, and a negative one means that the step gives out energy. Single points in PySCF, in a triple-zeta basis with diffuse functions (quadruple zeta for CCSD(T)), on ωB97X-D3(BJ) structures, with a shared spin–orbit shift and, unless the value is vertical, zero-point energy. A member may never have been made. Each ion has the lowest form that any start reached. Other isomers weren't searched for, and may lie lower. Thresholds of attachment aren't checked against measurements."], "members": [{"member": "e⁻ + AlH2(nPr) → AlH(nPr) + H⁻ (X = H)", "ωB97M-V": 2.89, "PBE0-D3(BJ)": 2.79, "r²SCAN-D4": 2.73, "B2GP-PLYP-D3(BJ)": 2.99, "CCSD(T)": 2.88}, {"member": "e⁻ + AlMe2(nPr) → AlMe(nPr) + CH3⁻ (X = Me)", "ωB97M-V": 3.6, "PBE0-D3(BJ)": 3.46, "r²SCAN-D4": 3.39, "B2GP-PLYP-D3(BJ)": 3.51, "CCSD(T)": 3.5}, {"member": "e⁻ + Al(nPr)Cl2 → Al(nPr)Cl + Cl⁻ (X = Cl)", "ωB97M-V": 1.57, "PBE0-D3(BJ)": 1.44, "r²SCAN-D4": 1.44, "B2GP-PLYP-D3(BJ)": 1.51, "CCSD(T)": 1.58}], "agreement": {"margin": 0.05, "all methods": {"on_each_member's_sign": {"agree": 3, "disagree": 0}, "on_each_pair's_order": {"agree": 3, "disagree": 0}}, "PBE0-D3(BJ) against ωB97M-V": {"on_each_member's_sign": {"agree": 3, "disagree": 0}, "on_each_pair's_order": {"agree": 3, "disagree": 0}, "mean_difference": -0.123, "mean_absolute_difference_as_percent_of_the_mean_size": 4.6, "mean_absolute_difference_in_changes_between_members_as_percent_of_their_mean_size": 2.0}, "r²SCAN-D4 against ωB97M-V": {"on_each_member's_sign": {"agree": 3, "disagree": 0}, "on_each_pair's_order": {"agree": 3, "disagree": 0}, "mean_difference": -0.167, "mean_absolute_difference_as_percent_of_the_mean_size": 6.2, "mean_absolute_difference_in_changes_between_members_as_percent_of_their_mean_size": 3.9}, "B2GP-PLYP-D3(BJ) against ωB97M-V": {"on_each_member's_sign": {"agree": 3, "disagree": 0}, "on_each_pair's_order": {"agree": 3, "disagree": 0}, "mean_difference": -0.0167, "mean_absolute_difference_as_percent_of_the_mean_size": 3.1, "mean_absolute_difference_in_changes_between_members_as_percent_of_their_mean_size": 9.4}, "CCSD(T) against ωB97M-V": {"on_each_member's_sign": {"agree": 3, "disagree": 0}, "on_each_pair's_order": {"agree": 3, "disagree": 0}, "mean_difference": -0.0333, "mean_absolute_difference_as_percent_of_the_mean_size": 1.5, "mean_absolute_difference_in_changes_between_members_as_percent_of_their_mean_size": 5.4}}}, {"quantity": "the threshold at 0 K of dissociative ionisation, in eV", "methods_and_checks": ["A threshold is the least energy that an electron has to bring for the parts at rest, with no barrier or resonance calculated, and a negative one means that the step gives out energy. Single points in PySCF, in a triple-zeta basis with diffuse functions (quadruple zeta for CCSD(T)), on ωB97X-D3(BJ) structures, with a shared spin–orbit shift and, unless the value is vertical, zero-point energy. A member may never have been made. Each ion has the lowest form that any start reached. Other isomers weren't searched for, and may lie lower. The check that follows covers only the members that are marked as within it. On 16 measured thresholds of dissociative ionisation (of halomethanes, three hydrides and three carbonyls), ωB97M-V is off by a mean of 0.25 eV (2.1%), which passes the limit of 3% that was set beforehand, as do its trends."], "members": [{"member": "e⁻ + AlH2(nPr) → AlH(nPr)⁺ + H + 2 e⁻ (X = H)", "ωB97M-V": 9.73, "PBE0-D3(BJ)": 9.64, "r²SCAN-D4": 9.74, "B2GP-PLYP-D3(BJ)": 9.74, "CCSD(T)": 9.86}, {"member": "e⁻ + AlMe2(nPr) → AlMe(nPr)⁺ + CH3 + 2 e⁻ (X = Me)", "ωB97M-V": 9.37, "PBE0-D3(BJ)": 9.29, "r²SCAN-D4": 9.22, "B2GP-PLYP-D3(BJ)": 9.35, "CCSD(T)": 9.48}, {"member": "e⁻ + Al(nPr)Cl2 → Al(nPr)Cl⁺ + Cl + 2 e⁻ (X = Cl)", "ωB97M-V": 11.59, "PBE0-D3(BJ)": 11.56, "r²SCAN-D4": 11.64, "B2GP-PLYP-D3(BJ)": 11.61, "CCSD(T)": 11.69}], "agreement": {"margin": 0.05, "all methods": {"on_each_member's_sign": {"agree": 3, "disagree": 0}, "on_each_pair's_order": {"agree": 3, "disagree": 0}}, "PBE0-D3(BJ) against ωB97M-V": {"on_each_member's_sign": {"agree": 3, "disagree": 0}, "on_each_pair's_order": {"agree": 3, "disagree": 0}, "mean_difference": -0.0667, "mean_absolute_difference_as_percent_of_the_mean_size": 0.7, "mean_absolute_difference_in_changes_between_members_as_percent_of_their_mean_size": 2.7}, "r²SCAN-D4 against ωB97M-V": {"on_each_member's_sign": {"agree": 3, "disagree": 0}, "on_each_pair's_order": {"agree": 3, "disagree": 0}, "mean_difference": -0.03, "mean_absolute_difference_as_percent_of_the_mean_size": 0.7, "mean_absolute_difference_in_changes_between_members_as_percent_of_their_mean_size": 9.0}, "B2GP-PLYP-D3(BJ) against ωB97M-V": {"on_each_member's_sign": {"agree": 3, "disagree": 0}, "on_each_pair's_order": {"agree": 3, "disagree": 0}, "mean_difference": 0.00333, "mean_absolute_difference_as_percent_of_the_mean_size": 0.2, "mean_absolute_difference_in_changes_between_members_as_percent_of_their_mean_size": 1.8}, "CCSD(T) against ωB97M-V": {"on_each_member's_sign": {"agree": 3, "disagree": 0}, "on_each_pair's_order": {"agree": 3, "disagree": 0}, "mean_difference": 0.113, "mean_absolute_difference_as_percent_of_the_mean_size": 1.1, "mean_absolute_difference_in_changes_between_members_as_percent_of_their_mean_size": 1.4}}}, {"quantity": "the threshold at 0 K of dissociative attachment, with the electron on what remains, in eV", "methods_and_checks": ["A threshold is the least energy that an electron has to bring for the parts at rest, with no barrier or resonance calculated, and a negative one means that the step gives out energy. Single points in PySCF, in a triple-zeta basis with diffuse functions (quadruple zeta for CCSD(T)), on ωB97X-D3(BJ) structures, with a shared spin–orbit shift and, unless the value is vertical, zero-point energy. A member may never have been made. Each ion has the lowest form that any start reached. Other isomers weren't searched for, and may lie lower. Thresholds of attachment aren't checked against measurements."], "members": [{"member": "e⁻ + AlH2(nPr) → AlH(nPr)⁻ + H (X = H)", "ωB97M-V": 2.6, "PBE0-D3(BJ)": 2.46, "r²SCAN-D4": 2.55, "B2GP-PLYP-D3(BJ)": 2.61, "CCSD(T)": 2.52}, {"member": "e⁻ + AlMe2(nPr) → AlMe(nPr)⁻ + CH3 (X = Me)", "ωB97M-V": 2.63, "PBE0-D3(BJ)": 2.53, "r²SCAN-D4": 2.44, "B2GP-PLYP-D3(BJ)": 2.57, "CCSD(T)": 2.48}, {"member": "e⁻ + Al(nPr)Cl2 → Al(nPr)Cl⁻ + Cl (X = Cl)", "ωB97M-V": 3.57, "PBE0-D3(BJ)": 3.55, "r²SCAN-D4": 3.69, "B2GP-PLYP-D3(BJ)": 3.58, "CCSD(T)": 3.5}], "agreement": {"margin": 0.05, "all methods": {"on_each_member's_sign": {"agree": 3, "disagree": 0}, "on_each_pair's_order": {"agree": 2, "disagree": 1}}, "PBE0-D3(BJ) against ωB97M-V": {"on_each_member's_sign": {"agree": 3, "disagree": 0}, "on_each_pair's_order": {"agree": 2, "disagree": 0, "too_close_to_tell": 1}, "mean_difference": -0.0867, "mean_absolute_difference_as_percent_of_the_mean_size": 3.0, "mean_absolute_difference_in_changes_between_members_as_percent_of_their_mean_size": 12.4}, "r²SCAN-D4 against ωB97M-V": {"on_each_member's_sign": {"agree": 3, "disagree": 0}, "on_each_pair's_order": {"agree": 2, "disagree": 0, "too_close_to_tell": 1}, "mean_difference": -0.04, "mean_absolute_difference_as_percent_of_the_mean_size": 4.1, "mean_absolute_difference_in_changes_between_members_as_percent_of_their_mean_size": 32.0}, "B2GP-PLYP-D3(BJ) against ωB97M-V": {"on_each_member's_sign": {"agree": 3, "disagree": 0}, "on_each_pair's_order": {"agree": 2, "disagree": 0, "too_close_to_tell": 1}, "mean_difference": -0.0133, "mean_absolute_difference_as_percent_of_the_mean_size": 0.9, "mean_absolute_difference_in_changes_between_members_as_percent_of_their_mean_size": 7.2}, "CCSD(T) against ωB97M-V": {"on_each_member's_sign": {"agree": 3, "disagree": 0}, "on_each_pair's_order": {"agree": 2, "disagree": 0, "too_close_to_tell": 1}, "mean_difference": -0.1, "mean_absolute_difference_as_percent_of_the_mean_size": 3.4, "mean_absolute_difference_in_changes_between_members_as_percent_of_their_mean_size": 8.2}}}]}